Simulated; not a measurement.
{"formula": "Rb3NaPu2Se6", "space_group": "C2/m", "property": "Bader charges", "method": {"name": "r²SCAN+rVV10, with Bader's analysis of the density", "program": "our DFT code", "known_error": "In our tests on over 100 crystals, our DFT code's and VASP's mean charges of an element differed by 0.01 e in the median, and by about 0.3 e at most, in perchlorates, where our DFT code's match a calculation with all the electrons."}, "notes": ["A Bader charge is not an oxidation state: in a salt it's usually smaller, and in an alloy it also counts how the atoms share the space.", "Our own script averages the atoms' charges, and gives any maximum of the density on a bond between two like atoms of a non-metal or metalloid to those atoms.", "The values leave out spin–orbit coupling.", "The remaining notes are on the crystal's structure and ground state.", "A partly filled 5f shell has several states in r²SCAN, and a calculation can end in one that is up to 0.1 eV per atom above the lowest, with another gap and another ranking of the magnetic orders.", "r²SCAN puts the filled 5f levels of plutonium too high and the empty ones too low, so the real gap may be much wider than r²SCAN's.", "With spin–orbit coupling a gap in r²SCAN+rVV10 is usually too narrow, so it needn't be nearer the real one than the gap without.", "r²SCAN+rVV10 can choose the wrong magnetic order, or give one to a crystal that really has none."], "caution": "The crystal's structure or ground state is in some doubt; see the notes after the results.", "values": {"mean_charges_e": {"Rb": 0.79, "Na": 0.86, "Pu": 1.85, "Se": -1.16}, "mean_basin_volumes_Å3": {"Rb": 28.6, "Na": 9.9, "Pu": 20.3, "Se": 39.1}}, "structure": {"cell": {"a": 7.403, "b": 12.819, "c": 8.189, "beta": 107.4}, "sites": [["Rb", "2a", 0, 0, 0], ["Rb", "4g", 0, 0.3441, 0], ["Na", "2d", 0, 0.5, 0.5], ["Pu", "4h", 0, 0.1678, 0.5], ["Se", "4i", 0.2091, 0, 0.6924], ["Se", "8j", 0.2448, 0.3213, 0.6994]], "relaxed_in": "r²SCAN+rVV10", "starting_structure": "a calculated one from the Alexandria database"}, "ground_state": {"method": "r²SCAN+rVV10", "program": "our DFT code", "energy_above_hull_meV_per_atom": 0, "magnetic_order": "antiferromagnetic"}, "notes_on_the_results": {"notes": ["The remaining notes are on the crystal's structure and ground state.", "The ground state's moments on plutonium are the spins alone, without the orbital moments that spin–orbit coupling brings. The real moments on plutonium, and their order, may be quite different, or they may vanish.", "In its magnetic order, a distortion strains the crystal by up to 1.0% and shifts atoms by up to 0.01 Å, which is averaged out in the structure that is given.", "The ground state's band edges weren't searched for again with spin–orbit coupling, so its gap with that may be too wide."]}, "run_times": {"this_property": ["Our DFT code, r²SCAN+rVV10 single point with Bader charges (24 atoms, 64 k-points, spin-polarised): 15 min on 16 vCPUs (AMD EPYC)."]}}